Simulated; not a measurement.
{"formula": "CdAl2S4", "space_group": "Fd-3m", "property": "Bader charges", "method": {"name": "r²SCAN, with Bader's analysis of the density", "program": "our DFT code", "known_error": "In our tests on over 100 crystals, our DFT code's and VASP's mean charges of an element differed by 0.01 e in the median, and by about 0.3 e at most, in perchlorates, where our DFT code's match a calculation with all the electrons."}, "notes": ["A Bader charge is not an oxidation state: in a salt it's usually smaller, and in an alloy it also counts how the atoms share the space.", "Our own script averages the atoms' charges, and gives any maximum of the density on a bond between two like atoms of a non-metal or metalloid to those atoms.", "The remaining notes are on the crystal's structure and ground state.", "A real form can lie above another if it is made at high pressure or temperature. DFT can also misrank two forms, as r²SCAN puts rutile above anatase, and hcp Co above bcc.", "The gap in r²SCAN is typically 20 to 30% too narrow, by our tests."], "caution": "The crystal's structure or ground state is in some doubt; see the notes after the results.", "structure": {"origin_choice": 2, "cell": {"a": 10.3}, "sites": [["Cd", "8a", 0.125, 0.125, 0.125], ["Al", "16d", 0.5, 0.5, 0.5], ["S", "32e", 0.2643, 0.2643, 0.2643]], "relaxed_in": "r²SCAN", "starting_structure": "a calculated one from the Materials Project"}, "values": {"mean_charges_e": {"Cd": 0.94, "Al": 2.36, "S": -1.42}, "mean_basin_volumes_Å3": {"Cd": 19.7, "Al": 4.8, "S": 26.8}}, "ground_state": {"method": "r²SCAN", "program": "our DFT code", "energy_above_hull_meV_per_atom": 23, "magnetic_order": "none"}, "notes_on_the_results": {"notes": ["The remaining notes are on the crystal's structure and ground state.", "The crystal lies 23 meV per atom above another structure of this formula, a measured one (COD 1537364) in space group I-4."]}, "run_times": {"this_property": ["Our DFT code, r²SCAN single point with Bader charges (14 atoms, 5×5×5 k-mesh): 18 s on 4 vCPUs (AMD EPYC)."]}}